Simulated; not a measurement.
{"formula": "NaV2O4", "space_group": "P-1", "property": "relaxed structure and ground state", "method": {"name": "PBE", "program": "dft", "in_general": "The crystal is relaxed with density functional theory in a plane-wave PAW code, using PBE, a GGA functional, with spin. DFT starts from a learned potential's guess (PET-MAD or PET-OMat) where that lies near the starting structure, and from the starting structure too where the guess goes far. A few collinear magnetic orders are tried wherever a moment survives, and the relaxation keeps the starting symmetry unless such an order lowers it. All this is at 0 K, for perfectly ordered crystals, without zero-point energy, spin–orbit coupling, a Hubbard U or long-range dispersion forces.", "caveats": ["The ground state's runs didn't search the filling of the open d or f shell, so a state of lower energy, perhaps with a gap, may have been missed."]}, "notes": ["The crystal began in space group C2/c with 14 atoms in the primitive cell, and lost some of that symmetry."], "structure": {"cell": {"a": 4.97, "b": 5.725, "c": 6.067, "alpha": 103.6, "beta": 98.39, "gamma": 90.11}, "sites": [["Na", "2i", 0.2001, 0.2414, 0.493], ["V", "2i", 0.2392, 0.3805, 0.0064], ["V", "2i", 0.2463, 0.8622, 0.999], ["O", "2i", 0.0497, 0.0787, 0.8137], ["O", "2i", 0.0503, 0.572, 0.7994], ["O", "2i", 0.4404, 0.1646, 0.1749], ["O", "2i", 0.4553, 0.6658, 0.1815]], "relaxed_in": "PBE", "starting_structure": "a measured one from the Crystallography Open Database", "before_relaxation": {"space_group": "C2/c", "cell": {"a": 11.841, "b": 5.71, "c": 4.971, "beta": 105.32}, "sites": [["Na", "4e", 0, 0.199, 0.25], ["V", "8f", 0.2487, 0.1334, 0.7698], ["O", "8f", 0.1478, 0.124, 0.0176], ["O", "8f", 0.1614, 0.372, 0.5318]]}}, "values": {"volume_Å3_per_atom": 11.85, "density_g_per_cm3": 3.78, "formation_energy_eV_per_atom": -2.241, "band_gap_eV": 0.0, "magnetic_order": "antiferromagnetic", "net_spin_moment_μB_per_formula_unit": 0.0, "largest_atomic_spin_moment_μB": 1.0}, "measured": ["The calculation began from the structure of COD 4330682 (Didier et al., Inorganic Chemistry, 2012, doi:10.1021/ic301505e)."], "notes_on_the_results": {"notes": ["Relaxed NaV₂O₄: space group P-1, 14 atoms in the primitive cell, 11.85 Å³ per atom, 3.78 g/cm³", "Neighbours: Na has 6 O at 2.37 to 2.55 Å [distorted NaO₆ trigonal prism]. V1 and V2 have 6 O at 1.95 to 2.02 Å [VO₆ octahedron, angles 83 to 96°]. O1 and O2 have 3 V at 1.97 to 2.02 Å and 2 Na at 2.47 to 2.55 Å. O3 and O4 have 3 V at 1.95 to 2.01 Å and 1 Na at 2.37 Å. The shortest V–V distance is 2.75 Å, Na–V 3.01 Å and Na–Na 3.43 Å.", "Formation energy: −2.241 eV per atom, from bcc Na (space group Im-3m), bcc V (space group Im-3m) and O₂ molecules.", "Magnetism: undecided, since the lowest states are too close to rank with confidence. One has a net moment of 3.0 μB per formula unit, and the results here are for another, which is antiferromagnetic, with no net moment. Spins are parallel out to 2.77 Å, and opposed in all of the V1–V2 pairs at 2.91 Å and in all of the V2–V2 pairs at 2.92 Å. The moments within atomic spheres, whose radii are about 0.4 of each atom's shortest bond and so grow with it, are V1 ±0.94, V2 ±1.00 μB.", "This is the lowest state found from 24 collinear starts. On one structure from earlier in the search, far from the final one, rougher runs with fewer k-points give the states these energies in meV per V, by the share of V–V pairs that are opposed: this order (half at 2.84 Å, 1/3 at 2.86 Å and none at 6.02 Å), −4.4; none at 2.84 Å, all at 2.86 Å and all at 6.02 Å, −1.9; parallel, 0; none at 2.84 Å, none at 2.86 Å and all at 6.02 Å, +0.2; all at 2.84 Å, 2/3 at 2.86 Å and all at 6.02 Å, +29. With each relaxed and with the full k-points, this state lies 0.9 meV per V below parallel spins. The list leaves out further states, from +37 up.", "Parallel spins gain 17.2 meV per V by a distortion that changes the crystal's symmetry, to which an opposed order led, and the comparison allows for that.", "Band gap (PBE): none, as the valence and conduction bands overlap, by at least 0.04 eV. The density of states at the Fermi level, averaged over about 0.1 eV, is 0.25 per eV per atom."]}, "run_times": {"this_calculation": ["PBE single point, 14 runs (14 atoms): from 4 s (120 k-points, light settings) to 20 s (120 k-points, spin-polarised, light settings) on 4 vCPUs (AMD EPYC), summing to 2.3 min.", "PBE single point, 25 runs: from 4 s (14 atoms, 120 k-points, spin-polarised, light settings) to 89 s (28 atoms, 384 k-points, spin-polarised) on 16 vCPUs, summing to 8.8 min.", "PBE relaxation, 12 runs: from 13 s (14 atoms, 256 k-points, 10 steps) to 2.6 min (28 atoms, 135 k-points, spin-polarised, 12 steps) on 16 vCPUs, summing to 14 min.", "PBE single point, 2 runs (28 atoms, 72 k-points, spin-polarised, light settings): 2.4 to 6.9 min each on 16 vCPUs.", "PBE single point with band energies, 2 runs (28 atoms, 384 k-points, spin-polarised): 61 s (bands at 386 k-points) and 69 s (bands at 51 k-points) on 16 vCPUs (AMD EPYC).", "Together these used 9.2 vCPU-hours."]}}